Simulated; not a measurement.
{"formula": "KIn4I5", "space_group": "I4/m", "property": "orbital make-up of the electronic states", "method": {"name": "r²SCAN+rVV10, with Löwdin's projections of the states", "program": "our DFT code", "known_error": "In our tests on 61 crystals, our DFT code and VASP agreed within 0.05 eV on a centre and 1 point on a share nine times in ten, but another choice of orbitals often changes a share by 10 to 60% of itself, and typically moves a centre by 0.1 eV, or by 0.3 for an early metal's d and 0.7 for a metal's p."}, "notes": ["Our DFT code projects the states on free atoms' orbitals, made orthogonal by Löwdin's method, and our own script averages over energy, so counts and shares are approximate.", "A shell's centre is the mean energy of the middle 80% of its filled states, over all its element's atoms, and its marks are the means around their 10% and 90% points. Its count includes its share of the bonds, so a formally empty shell has one too.", "Energies are from the valence-band top, and states are counted down to −17 eV. A shell may have gaps between its marks, so its centre is a mean and needn't be a level. Weight in a distant band can pull a mark far out, and the centre too.", "The shares of the highest filled and the lowest empty state are means over any states that are degenerate with them. Those within 0.3 eV can differ, since a flatter band nearby can outweigh that state.", "The rest of the states lies in shells that aren't named, such as most elements' outer s, or in no orbital, as between the atoms. Most metals' empty p shells aren't projected on, so their neighbours' counts and shares take in part of that weight.", "These states are calculated without spin–orbit coupling, which would split I 5p and In 5p.", "The remaining notes are on the crystal's structure and ground state.", "The gap of a halide in r²SCAN+rVV10 is typically 25 to 35% too narrow, by our tests."], "values": {"filled_shells": {"K 3p": {"electrons_per_atom": 6.0, "centre_eV": -14.08, "lower_mark_eV": -14.1, "upper_mark_eV": -13.9}, "In 5s": {"electrons_per_atom": 1.9, "centre_eV": -3.26, "lower_mark_eV": -5.1, "upper_mark_eV": -0.6}, "In 5p": {"electrons_per_atom": 1.0, "centre_eV": null, "lower_mark_eV": null, "upper_mark_eV": -1.5}, "I 5p": {"electrons_per_atom": 5.3, "centre_eV": -2.63, "lower_mark_eV": -4.3, "upper_mark_eV": -1.2}}, "shares_within_0.3_eV_of_the_valence_band_top_percent": {"I 5p": 49, "In 5s": 44, "In 5p": 5, "the rest": 2}, "shares_within_0.3_eV_of_the_conduction_band_bottom_percent": {"In 5p": 80, "I 5p": 4, "In 5s": 1, "the rest": 15}, "shares_of_the_highest_filled_state_percent": {"I 5p": 50, "In 5s": 46, "In 5p": 2, "the rest": 2}, "shares_of_the_lowest_empty_state_percent": {"In 5p": 82, "I 5p": 2, "the rest": 16}}, "structure": {"cell": {"a": 10.943, "c": 6.903}, "sites": [["K", "2a", 0, 0, 0], ["In", "8h", 0.2002, 0.3978, 0], ["I", "2b", 0, 0, 0.5], ["I", "8h", 0.0998, 0.6992, 0]], "relaxed_in": "r²SCAN+rVV10", "starting_structure": "a calculated one from the Alexandria database"}, "ground_state": {"method": "r²SCAN+rVV10", "program": "our DFT code", "energy_above_hull_meV_per_atom": 53, "magnetic_order": "none"}, "notes_on_the_results": {"notes": ["Part of In 5p lies far down, among the s bands, which pull its lower mark down to −12.7 eV, and can pull its centre too, which comes out at −4.06 eV, so neither is given as a value.", "The highest energy at which K 3p holds most of the states is −14.01 eV, and the next band begins 0.95 eV above that."]}, "run_times": {"this_property": ["Our DFT code, r²SCAN+rVV10 single point with density of states (10 atoms, 5×5×5 k-mesh, 10×10×10 k-mesh for the density of states): 74 s on 16 vCPUs (Intel Xeon)."]}}